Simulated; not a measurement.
{"formula": "Ag3HfF7", "space_group": "Cm", "property": "point defect", "of": {"defect": "Ta on Hf's site"}, "method": {"name": "r²SCAN supercell at one k-point, searched from several starting structures in PBEsol, corrected for its size, and set against HSE06's band edges", "program": "VASP 6.6.1, with our DFT code for the band edges and the permittivity, and pydefect 0.10.1 for the correction"}, "notes": ["Charges from +1 to −1 were calculated, in a supercell of 55 atoms whose images lie 9.6 Å apart. There, at one mean-value k-point, away from Γ, VASP relaxed eleven defect structures with PBEsol, and then, with r²SCAN, the best at each charge that the defect held. A relaxation stops, often at its first step in the second functional, once it is predicted to gain under 4 meV more in the first or 8 meV in the second, and that gain is counted. One that runs out of steps may have up to 50 meV left. The size correction (after Kumagai and Oba) uses a static permittivity of 7 to 35 by axis.", "The band edges are HSE06's, by our DFT code, 3.5 eV apart. Aligned by the mean electrostatic potential, HSE06's valence-band top lies 1.05 eV below r²SCAN's, and its conduction-band bottom 0.47 eV above r²SCAN's, whose gap is 1.97 eV with the supercell's settings. These values leave out spin–orbit coupling, which narrows the ground state's gap by 0.09 eV. Unless it is said below, a deep level stays put while those edges move, so its depth changes by that edge's shift.", "Only the nearest neighbours are listed, so longer bonds may be left out.", "The remaining notes are on the crystal's structure and ground state.", "r²SCAN puts Cu's and Ag's filled d levels too high, so such a compound's gap is typically 1 to 2 eV too narrow, and can close."], "caution": "Some of these results are doubtful; see the notes after them.", "values": {"stable_charges": null, "transition_levels": null}, "structure": {"cell": {"a": 7.723, "b": 7.587, "c": 6.26, "beta": 119.99}, "sites": [["Ag", "2a", 0, 0, 0], ["Ag", "4b", 0.0086, 0.2142, 0.6043], ["Hf", "2a", 0.5547, 0, 0.1056], ["F", "2a", 0.3402, 0, 0.2049], ["F", "2a", 0.6288, 0, 0.8291], ["F", "2a", 0.8664, 0, 0.2779], ["F", "4b", 0.1432, 0.2883, 0.3343], ["F", "4b", 0.364, 0.1878, 0.8619]], "relaxed_in": "r²SCAN", "starting_structure": "a calculated one from the Alexandria database"}, "ground_state": {"method": "r²SCAN", "program": "our DFT code", "energy_above_hull_meV_per_atom": 14, "magnetic_order": "none"}, "notes_on_the_results": {"notes": ["The defect's levels aren't settled, since at a charge of −1 the whole cell rearranged. Started from the same rearrangement, the perfect supercell gains nothing that matters in PBEsol, so the rearrangement is the defect's own, and reaches too far for this cell.", "The study goes on without counting those runs of the defect, so none of the numbers below is settled. As the Fermi level rises through the gap, the defect's charge goes from +1 to 0. (+1/0) isn't settled: at a charge of 0, the search for a trapped electron found only one that has at most a quarter of its orbital on any one atom, and whose depth this method can't give. Such a carrier can still be a small polaron that one atom shares with its neighbours. By r²SCAN or r²SCAN+rVV10, with the self-interaction taken out, most that we examined had over two thirds of their orbital on seven atoms. It isn't known whether the defect can turn negative.", "At a charge of +1, it has 7 F at 1.94 to 2.00 Å, where Hf had 7 F at 2.03 to 2.09 Å.", "Formation energy, not settled: 0.87 eV with the Fermi level in mid-gap (−0.88 eV at the valence-band top and 2.57 eV or less at the conduction-band bottom), under the conditions of growth that favour the defect most, with chemical potentials, counted from the elements at 0 K, of −11.59 eV for Ta and −12.64 eV for Hf, in equilibrium with solid AgF from our own calculations, solid Ag₂HfF₆ (structure by analogy), solid Ag₅F₄ from our own calculations and solid Ag₃TaF₈ (structure by analogy). Where the energy is below zero, the defect would form until it had moved the Fermi level. These energies put the crystal 14 meV per atom above its competing phases of other formulas, which is within the functional's error, so it is taken as level with them, which narrows the chemical potentials' range or fixes them.", "At a charge of −1 at least one starting structure didn't settle, or rearranged the whole cell, and is left out. Where Ta has a partly filled d or f shell, its levels are less sure, since r²SCAN misplaces such a shell. At a charge of −1 the extra electrons spread widely from each of the search's usual starting structures that settled in PBEsol, whose conduction band lies too low. So four distorted starting structures were relaxed again at a k-point where that band lies 0.49 eV higher. The lowest structure that kept those electrons localised is the best at that charge back at the usual k-point, but its distortion reaches too far for this cell. A DX centre isn't ruled out.", "These further numbers aren't settled. Another state at a charge of −1 isn't counted, since the whole cell rearranged. If it is counted, then by r²SCAN's own states, at +1 and −1, (+1/−1) lies 0.92 eV below the conduction-band bottom. At a charge of 0 the search for a trapped electron found one that is bound by 0.85 eV, but only 24% of it lies on its leading atom. The distortion that traps the electron costs 1.18 eV, so that its light would peak at 1.46 eV."], "on_the_method": {"known_error": "Twenty donors' levels were 0.15 eV from measured ones on average, but the seven deeper than 0.1 eV were 0.4 off and the worst 1.4; formation energies were 0.5 eV off for Schottky and Frenkel pairs, nearly all in halides, and a like calculation of neutral oxygen vacancies was 0.8 eV off."}}, "run_times": {"this_property": ["Our DFT code, r²SCAN single point (11 atoms, 60 k-points): 12 s on 4 vCPUs (AMD EPYC).", "Our DFT code, HSE06 single point with band energies (11 atoms, 60 k-points, bands at 3 k-points): 76 s on 16 vCPUs (AMD EPYC).", "Our DFT code, r²SCAN single point with band energies (11 atoms, 128 k-points, bands at 4 k-points): 19 s on 4 vCPUs (AMD EPYC).", "Our DFT code, r²SCAN DFPT Γ-point phonons, permittivity and Born charges with their ground state (11 atoms, 100 k-points, further k-points of its own for the field's response): 63 s on 16 vCPUs (AMD EPYC).", "pydefect, finite-size charge corrections, 20 runs: 2 to 4 s each on 4 vCPUs, summing to 50 s.", "Its runs, timed or not, include those on the perfect crystal, and any on an element, but not those behind its hull of competing phases."]}}